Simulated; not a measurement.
{"formula": "C4H6NiO6", "space_group": "P2_1/c", "property": "Bader charges", "method": {"name": "r²SCAN+U+rVV10 (U = 2.4 eV on Ni), with Bader's analysis of the density", "program": "our DFT code", "known_error": "In our tests on over 100 crystals, our DFT code's and VASP's mean charges of an element differed by 0.01 e in the median, and by about 0.3 e at most, in perchlorates, where our DFT code's match a calculation with all the electrons."}, "notes": ["Sites are numbered by element in the order of the structure's list, and are given only where an element's atoms differ by 0.05 e or more.", "A Bader charge is not an oxidation state: in a salt it's usually smaller, and in an alloy it also counts how the atoms share the space.", "Our own script averages the atoms' charges, and gives any maximum of the density on a bond between two like atoms of a non-metal or metalloid to those atoms.", "The remaining notes are on the crystal's structure and ground state.", "In our tests on oxides of divalent Mn or Ni, the gap in r²SCAN with a U was mostly too narrow, by up to 1.8 eV.", "r²SCAN+U+rVV10 can choose the wrong magnetic order, or give one to a crystal that really has none."], "values": {"mean_charges_e": {"Ni": 1.4, "H": 0.28, "C": 1.09, "O": -1.24}, "charges_of_unlike_sites_e": {"H1": 0.07, "H2": 0.12, "H3": 0.65, "C1": 1.71, "C2": 0.46, "O1": -1.27, "O2": -1.25, "O3": -1.19}, "mean_basin_volumes_Å3": {"Ni": 8.8, "H": 4.2, "C": 6.3, "O": 14.4}}, "structure": {"cell": {"a": 4.978, "b": 6.894, "c": 8.951, "beta": 108.45}, "sites": [["Ni", "2a", 0, 0, 0], ["H", "4e", 0.2088, 0, 0.4163], ["H", "4e", 0.3472, 0.1851, 0.3234], ["H", "4e", 0.4695, 0.198, 0.0668], ["C", "4e", 0.0985, 0.7026, 0.2162], ["C", "4e", 0.1988, 0.1548, 0.3879], ["O", "4e", 0.1984, 0.617, 0.3473], ["O", "4e", 0.239, 0.6739, 0.6691], ["O", "4e", 0.265, 0.2332, 0.0289]], "relaxed_in": "r²SCAN+U+rVV10 (U = 2.4 eV on Ni)", "starting_structure": "a measured one from the Crystallography Open Database"}, "ground_state": {"method": "r²SCAN+U+rVV10", "program": "our DFT code", "energy_above_hull_meV_per_atom": 146, "magnetic_order": "antiferromagnetic"}, "notes_on_the_results": {"notes": ["The remaining notes are on the crystal's structure and ground state.", "Its volume ends 10% smaller and its cell's b ends 10% shorter than in the measured structure from which it began. The calculation leaves out thermal and zero-point expansion."]}, "run_times": {"this_property": ["Our DFT code, r²SCAN+U+rVV10 single point with Bader charges (34 atoms, 144 k-points, spin-polarised): 61 s on 16 vCPUs (AMD EPYC)."]}}